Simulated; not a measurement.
{"formula": "Ag3(O2)F2", "space_group": "C2/m", "property": "relaxed structure and formation energy", "method": {"name": "r²SCAN", "program": "our DFT code", "known_error": "On oxides and halides in our tests, it missed measured formation enthalpies by 0.07 eV per atom and volumes by 1% on average. Its competing phases and elements may have used any of our builds. Put on one zero, their energies agreed within 0.13 meV per atom in nine of ten, but about one magnetic run in fifty ended in another state."}, "notes": ["The hull is built from a list of measured and predicted phases of these elements, in the same method. Most of those were relaxed by a learned potential and then loosely by DFT, which in a few left the potential's cell as it was.", "In our tests the cohesive energies of 22 transition metals missed by 0.4 eV per atom on average, and a compound carries its elements' errors in proportion.", "The states at the Fermi level are averaged over about 0.1 eV.", "A label such as Ag1 counts that element's sites, in the structure's order.", "The formation energy is relative to fcc Ag, O₂ molecules and F₂ molecules.", "Our list of phases has no other structure of this formula, so none was compared.", "r²SCAN can give a metal moments that are too large, or that the real one lacks, and can choose the wrong order."], "caution": "Some of these results are doubtful; see the notes after them.", "values": {"formation_energy_eV_per_atom": -0.609, "energy_above_hull_meV_per_atom": 104, "cohesive_energy_eV_per_atom": 2.9, "band_gap_eV": 0.0, "states_at_fermi_level_per_eV_per_atom": 0.19, "unenhanced_sommerfeld_coefficient_mJ_per_K2_per_mol_of_atoms": 0.44, "density_g_per_cm3": 6.89, "volume_Å3_per_atom": 13.55, "magnetic_order": "ferromagnetic", "kind_of_order_is_decided_in_this_method": false, "net_moment_μB_per_formula_unit": 1.0, "dimensions_of_bonding": 3, "is_polar": false, "nearest_neighbours_Å": {"O–O": 1.36, "Ag–O": 2.32, "Ag–F": 2.44}, "neighbours": {"Ag1": "6 F (4 at 2.44 and 2 at 2.62 Å) and 4 Ag at 3.01 Å", "Ag2": "3 O (2 at 2.32 and 1 at 2.41 Å), 3 F (2 at 2.45 and 1 at 2.55 Å) and 2 Ag at 3.01 Å", "O": "1 O at 1.36 Å and 3 Ag (2 at 2.32 and 1 at 2.41 Å)", "F": "6 Ag at 2.44 to 2.62 Å"}, "lowest_mixture_of_other_formulas": [{"formula": "Ag5F4", "space_group": "C2/m", "share_of_atoms": 0.643, "formation_energy_eV_per_atom": -1.064, "structure_is_from": "our own calculations"}, {"formula": "O2", "space_group": "C2/m", "share_of_atoms": 0.214, "formation_energy_eV_per_atom": -0.028, "structure_is_from": "the Materials Project"}, {"formula": "AgO", "space_group": "P2_1/c", "share_of_atoms": 0.143, "formation_energy_eV_per_atom": -0.156, "structure_is_from": "the Materials Project"}], "energy_above_that_mixture_meV_per_atom": 104}, "structure": {"cell": {"a": 7.188, "b": 3.668, "c": 7.206, "beta": 92.64}, "sites": [["Ag", "2a", 0, 0, 0], ["Ag", "4i", 0.3286, 0, 0.709], ["O", "4i", 0.0866, 0, 0.466], ["F", "4i", 0.3396, 0, 0.1485]], "relaxed_in": "r²SCAN", "before_relaxation": {"source": "a calculated one from the Alexandria database", "space_group": "C2/m", "cell": {"a": 7.386, "b": 3.558, "c": 7.777, "beta": 91.93}, "sites": [["Ag", "2a", 0, 0, 0], ["Ag", "4i", 0.3306, 0, 0.7022], ["O", "4i", 0.0854, 0, 0.467], ["F", "4i", 0.3295, 0, 0.1532]]}}, "repeats": [{"of": "relaxation and ground state", "report": ["VASP relaxed Ag₃(O₂)F₂ again in r²SCAN, from our DFT code's structure but with its own starting spins, with VASP's own PAW files and energies of the elements. Our DFT code's values are in brackets.", "It has space group C2/m, with a = 7.190 Å (7.188 Å), b = 3.665 Å (3.668 Å), c = 7.211 Å (7.206 Å), β = 92.56° (92.64°), and no atom shifted by more than 0.003 Å within the cell.", "Formation energy: −0.613 eV per atom (−0.609).", "Volume: 13.56 Å³ per atom (13.55).", "Gap: 0.00 eV (0.00).", "Net moment: 1.00 μB per formula unit (1.00).", "Largest site moment: 0.28 μB (0.28).", "Magnetism: undecided, since the lowest states are too close to rank with confidence. One has opposed spins and no net moment, and the results here are for another, which is ferromagnetic, with a net moment of 1.00 μB per formula unit (μ₀M = 0.123 T). The moments within atomic spheres, whose radii are about 0.4 of each atom's shortest bond and so grow with it, are Ag2 0.12, O 0.28 μB.", "This is the lowest state found from 11 collinear starts. On the structure relaxed from parallel spins, rougher runs with fewer k-points give the states these energies in meV per O, by the share of O–O pairs that are opposed: parallel, 0; none at 3.00 Å and all at 6.78 Å, +0.4; half at 3.00 Å and none at 6.78 Å, +21; all at 3.00 Å and all at 6.78 Å (0.2 μB on O), +39. With the full k-points, and relaxed only where that promised a gain, the best other state lies 0.3 meV per O higher. The list leaves out the state without moments, which lies at +45."], "run_times": {"this_calculation": ["The learned potential PET-OMat, finite-difference Hessian to precondition DFT's relaxation (7 atoms): 8 s on 4 vCPUs (Intel Xeon)."]}}], "notes_on_the_results": {"notes": ["DFT reaches this structure both by itself and after a learned potential has taken the relaxation's first steps. No distortion of lower symmetry was looked for, except any that an order of spins or orbitals brings, so the crystal may be unstable against one.", "Through its 6 F, Ag1 shares edges with 12 Ag, and corners with 6 Ag (Ag–F–Ag 178 to 180°). Through its 3 O and 3 F, Ag2 shares edges with 7 Ag, and corners with 7 Ag (Ag–F–Ag 108 to 180°).", "The magnetic order is undecided, since the lowest states are too close to rank with confidence.", "It has no gap, as the valence and conduction bands overlap, by at least 0.47 eV. The crystal's O₂ or O₃ groups have unpaired electrons, which r²SCAN spreads into a band. The superoxides of K, Rb and Cs are really insulators (Kováčik et al., 2012, arXiv:1206.1423), and this crystal may well be one too."]}, "run_times": {"relaxation_and_ground_state": ["The learned potential PET-MAD, first guess at the structure, which DFT may not use (7 atoms): 14 s on 4 vCPUs (AMD EPYC).", "Our DFT code, r²SCAN single point, 13 runs (7 atoms): from 8 s (108 k-points, spin-polarised) to 25 s (288 k-points, spin-polarised, light settings) on 4 vCPUs, summing to 3.0 min.", "Our DFT code, r²SCAN single point, 11 runs (spin-polarised): from 5 s (14 atoms, 144 k-points, light settings) to 26 s (14 atoms, 540 k-points) on 16 vCPUs (AMD EPYC), summing to 2.5 min.", "Our DFT code, r²SCAN relaxation, 3 runs (7 atoms, spin-polarised): from 7 s (160 k-points, 2 steps) to 16 s (432 k-points, 9 steps) on 16 vCPUs (AMD EPYC), summing to 33 s.", "Our DFT code, r²SCAN single point with band energies, 6 runs (7 atoms, 1,080 k-points, spin-polarised): from 16 s (bands at 78 k-points) to 25 s (bands at 717 k-points) on 16 vCPUs (AMD EPYC), summing to 2.0 min.", "Together these used 95 vCPU-minutes."]}}